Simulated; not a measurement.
{"formula": "TlAlGeS3", "space_group": "P2_1/m", "property": "point defect", "of": {"defect": "S on Al's site"}, "method": {"name": "HSE06 supercell at one k-point, with the atoms held where r²SCAN left them after a search in PBEsol, and corrected for its size", "program": "VASP 6.6.1, with our DFT code for the band gap and the permittivities, and pydefect 0.10.1 for the correction"}, "notes": ["Charges from +3 to −1 were calculated, in a supercell of 48 atoms whose images lie 10.5 Å apart. There, at one mean-value k-point, away from Γ, VASP relaxed 19 defect structures with PBEsol, and then, with r²SCAN, the best at each charge that the defect held. A relaxation stops, often at its first step in the second functional, once it is predicted to gain under 4 meV more in the first or 8 meV in the second, and that gain is counted. One that runs out of steps may have up to 50 meV left. The size correction (after Kumagai and Oba) uses a static permittivity of 14 to 29 by axis.", "Only the nearest neighbours are listed, so longer bonds may be left out.", "A shallow level's depth isn't the hybrid's own, since the model takes its mass and permittivity from the study in r²SCAN.", "The remaining notes are on the crystal's structure and ground state.", "With spin–orbit coupling a gap in r²SCAN is usually too narrow, so it needn't be nearer the real one than the gap without."], "caution": "Some of these results are doubtful; see the notes after them.", "structure": {"cell": {"a": 8.073, "b": 3.593, "c": 10.081, "beta": 110.19}, "sites": [["Tl", "2e", 0.2228, 0.25, 0.2556], ["Al", "2e", 0.6257, 0.25, 0.1481], ["Ge", "2e", 0.1456, 0.25, 0.5592], ["S", "2e", 0.152, 0.25, 0.7917], ["S", "2e", 0.5937, 0.25, 0.9055], ["S", "2e", 0.6422, 0.25, 0.3962]], "relaxed_in": "r²SCAN", "starting_structure": "a calculated one from the Open Quantum Materials Database"}, "values": {"host_band_gap_eV": 1.11, "stable_charges": [0, -1], "transition_levels": [{"charges": "0/-1", "above_valence_band_eV": 0.01, "below_conduction_band_eV": 1.1, "kind": "shallow acceptor"}]}, "ground_state": {"method": "r²SCAN", "program": "our DFT code", "energy_above_hull_meV_per_atom": 59, "magnetic_order": "none"}, "notes_on_the_results": {"notes": ["VASP then ran HSE06 on three of the defect's structures and on the perfect cell, with the atoms held. Those are the states that were stable in r²SCAN or might become so, and the hybrid hasn't tested any other charge. The valence-band top is the perfect cell's highest level, moved by r²SCAN's step from its k-point to the true top, and the gap of 1.1 eV is HSE06's by our DFT code. These values leave out spin–orbit coupling, which narrows the ground state's gap by 0.20 eV.", "As the Fermi level rises through the gap, the defect's charge goes from 0 to −1. (0/−1) is shallow: no deeper state of its hole was found, and a hydrogen-like model with a calculated band mass of 0.47 free-electron masses binds it by roughly 0.014 eV. No positive state was found to be stable in the gap (though the crossing (+1/−1) lies only 0.11 eV inside the valence band).", "Counting from the valence-band top, the study from r²SCAN's energies, in the same gap, has (0/−1) shallow, about 0.014 eV from the valence-band top by a hydrogen-like model.", "At a charge of −1, it has 2 S at 2.10 Å, where Al had 6 S at 2.37 to 2.46 Å (of which 4 S are now 3.04 to 3.20 Å away), and lies 0.7 Å off the site, and one S atom has moved 0.9 Å away from the defect's site.", "In HSE06 some of the charge is in a band at a charge of 0, so that state is left out.", "These further numbers aren't settled. A state at a charge of 0 isn't counted, since some of the charge is in a band. If it is counted, then by HSE06's own states, at +1, 0 and −1, (0/−1) lies 0.05 eV above the valence-band top. The energy of so spread a hole depends on the cell. At its one k-point, the perfect crystal's highest filled level lies 0.17 eV below the valence-band top, and the hole gains up to 0.12 eV by exchange with itself.", "The remaining notes are on the crystal's structure and ground state.", "Without spin–orbit coupling, a narrow gap in r²SCAN of a compound of Sb, Te, Hg or Tl can be too wide as well as too narrow."], "on_the_method": {"known_error": "This sort of defect wasn't checked systematically, but donors' levels deeper than 0.1 eV were 0.3 eV from measured ones on average, and anion vacancies' 0.5 eV."}}, "run_times": {"this_property": ["Our DFT code, r²SCAN single point, 2 runs (12 atoms): 10 s (40 k-points) and 19 s (144 k-points) on 4 vCPUs (Intel Xeon).", "Our DFT code, HSE06 single point with band energies (12 atoms, 70 k-points, bands at 5 k-points): 5.9 min on 16 vCPUs (Intel Xeon).", "Our DFT code, r²SCAN single point with band energies (12 atoms, 70 k-points, bands at 4 k-points): 11 s on 4 vCPUs (Intel Xeon).", "Our DFT code, r²SCAN DFPT Γ-point phonons, permittivity and Born charges with their ground state (12 atoms, 72 k-points, further k-points of its own for the field's response): 58 s on 16 vCPUs (AMD EPYC).", "Our DFT code, r²SCAN DFPT Γ-point phonons with their ground state (12 atoms, 336 k-points): 74 s on 16 vCPUs (Intel Xeon).", "pydefect, finite-size charge corrections, 20 runs: 2 to 3 s each on 4 vCPUs, summing to 41 s.", "Its runs, timed or not, include those on the perfect crystal, and the semilocal search for the defect's structures."]}}